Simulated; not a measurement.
{"formula": "Ca3Zn3Al8", "space_group": "Immm", "property": "Bader charges", "method": {"name": "r²SCAN, with Bader's analysis of the density", "program": "our DFT code", "known_error": "In our tests on over 100 crystals, our DFT code's and VASP's mean charges of an element differed by 0.01 e in the median, and by about 0.3 e at most, in perchlorates, where our DFT code's match a calculation with all the electrons."}, "notes": ["Sites are numbered by element in the order of the structure's list, and are given only where an element's atoms differ by 0.05 e or more.", "A Bader charge is not an oxidation state: in a salt it's usually smaller, and in an alloy it also counts how the atoms share the space.", "Our own script averages the atoms' charges, and gives any maximum of the density on a bond between two like atoms of a non-metal or metalloid to those atoms.", "Electrons between the atoms, as in an electride, count as an atom's unless the density has a maximum there."], "values": {"mean_charges_e": {"Ca": 1.3, "Zn": -0.84, "Al": -0.17}, "charges_of_unlike_sites_e": {"Zn1": -0.67, "Zn2": -0.93, "Al1": -0.06, "Al2": -0.29}, "mean_basin_volumes_Å3": {"Ca": 14.1, "Zn": 21.5, "Al": 20.9}}, "structure": {"cell": {"a": 4.378, "b": 10.063, "c": 12.44}, "sites": [["Ca", "2a", 0, 0, 0], ["Ca", "4i", 0, 0, 0.3065], ["Zn", "2d", 0.5, 0, 0.5], ["Zn", "4h", 0, 0.2004, 0.5], ["Al", "8l", 0, 0.283, 0.1318], ["Al", "8l", 0, 0.367, 0.3414]], "relaxed_in": "r²SCAN", "starting_structure": "a calculated one from the Alexandria database"}, "ground_state": {"method": "r²SCAN", "program": "our DFT code", "energy_above_hull_meV_per_atom": 86, "magnetic_order": "none"}, "run_times": {"this_property": ["Our DFT code, r²SCAN single point with Bader charges (14 atoms, 324 k-points): 15 s on 16 vCPUs (AMD EPYC)."]}}